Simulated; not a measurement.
{"formula": "Ir2CuSi", "space_group": "Fm-3m", "property": "relaxed structure and formation energy", "method": {"name": "r²SCAN", "program": "our DFT code", "known_error": "On alloys and other crystals with few anions or none in our tests, it missed measured formation enthalpies by 0.05 eV per atom and volumes by 1.5% on average. Its competing phases and elements may have used any of our builds. Put on one zero, their energies agreed within 0.13 meV per atom in nine of ten, but about one magnetic run in fifty ended in another state."}, "notes": ["A learned potential took the relaxation's first steps, and DFT finished it. No distortion of lower symmetry was looked for, except any that an order of spins or orbitals brings, so the crystal may be unstable against one.", "The values with spin–orbit coupling rest on a further run, with no atom moved. All the others leave it out. In our tests on six compounds, our DFT code and VASP differed by 0.01 eV per atom on average in the coupling's effect on the formation energy.", "The hull is built from a list of measured and predicted phases of these elements, in the same method. Most of those were relaxed by a learned potential and then loosely by DFT, which in a few left the potential's cell as it was.", "In our tests the cohesive energies of 22 transition metals missed by 0.4 eV per atom on average, and a compound carries its elements' errors in proportion.", "The states at the Fermi level are averaged over about 0.1 eV.", "The formation energy is relative to fcc Ir, fcc Cu and diamond Si.", "Our list of phases has no other structure of this formula, so none was compared."], "structure": {"cell": {"a": 5.88}, "sites": [["Ir", "8c", 0.25, 0.25, 0.25], ["Cu", "4a", 0, 0, 0], ["Si", "4b", 0.5, 0.5, 0.5]], "relaxed_in": "r²SCAN", "before_relaxation": {"source": "a calculated one from the Alexandria database", "space_group": "Fm-3m", "cell": {"a": 5.939}, "sites": [["Ir", "8c", 0.25, 0.25, 0.25], ["Cu", "4a", 0, 0, 0], ["Si", "4b", 0.5, 0.5, 0.5]]}}, "values": {"formation_energy_eV_per_atom": -0.358, "energy_above_hull_meV_per_atom": 67, "cohesive_energy_eV_per_atom": 6.06, "band_gap_eV": 0.0, "states_at_fermi_level_per_eV_per_atom": 0.28, "unenhanced_sommerfeld_coefficient_mJ_per_K2_per_mol_of_atoms": 0.66, "density_g_per_cm3": 15.56, "volume_Å3_per_atom": 12.7, "magnetic_order": "none", "formation_energy_with_spin_orbit_eV_per_atom": -0.332, "band_gap_with_spin_orbit_eV": 0.0, "states_at_fermi_level_with_spin_orbit_per_eV_per_atom": 0.31, "dimensions_of_bonding": 3, "is_polar": false, "nearest_neighbours_Å": {"Ir–Cu": 2.55, "Ir–Si": 2.55}, "neighbours": {"Ir": "4 Si at 2.55 Å, 4 Cu at 2.55 Å and 6 Ir at 2.94 Å", "Cu": "8 Ir at 2.55 Å and 6 Si at 2.94 Å", "Si": "8 Ir at 2.55 Å and 6 Cu at 2.94 Å"}, "lowest_mixture_of_other_formulas": [{"formula": "Ir3Si2", "space_group": "P-3m1", "share_of_atoms": 0.625, "formation_energy_eV_per_atom": -0.68, "structure_is_by_analogy": true}, {"formula": "Cu", "share_of_atoms": 0.25}, {"formula": "Ir", "share_of_atoms": 0.125}], "energy_above_that_mixture_meV_per_atom": 67}, "notes_on_the_results": {"notes": ["The relaxed crystal is itself among the listed phases, one built by analogy with a form of Rh₂CuSi.", "No lower state came from starting with parallel spins."]}, "run_times": {"relaxation_and_ground_state": ["The learned potential PET-MAD, first guess at the structure, which DFT may not use (4 atoms): 14 s on 4 vCPUs (Intel Xeon).", "Our DFT code, r²SCAN single point, 4 runs (4 atoms): from 4 s (9×9×9 k-mesh, light settings) to 6 s (9×9×9 k-mesh, spin-polarised, light settings) on 4 vCPUs (AMD EPYC), summing to 20 s.", "Our DFT code, r²SCAN relaxation, 2 runs (4 atoms, 4 steps): 6 s (9×9×9 k-mesh) and 12 s (16×16×16 k-mesh) on 4 vCPUs (AMD EPYC).", "Our DFT code, r²SCAN single point with band energies (4 atoms, 1,024 k-points, bands at 145 k-points): 7 s on 4 vCPUs (AMD EPYC).", "Our DFT code, r²SCAN single point with density of states (4 atoms, 14×14×14 k-mesh): 9 s on 4 vCPUs (AMD EPYC).", "Our DFT code, r²SCAN+SOC single point with density of states (4 atoms, 14×14×14 k-mesh): 9 s on 16 vCPUs (AMD EPYC).", "Together these used 6.9 vCPU-minutes."]}}